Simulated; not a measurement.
{"fragment": "cyclo[CH2CH2CH2CH2CH]", "formula": "C5H9", "face": "CoSi₂(110)", "about": "Part of a network of reactions for the thermal atomic layer deposition of CoSi2 on itself. The slab was cut from the crystal at rev-vdW-DF2's lattice (a = 5.349 Å), and is 7.6 Å thick, with its lowest 60% of atoms held and Co and Si outermost. In rev-vdW-DF2 its surface energy is 16% above that of the lowest face that was tried, (111), at chemical potentials midway between those of the film's equilibria with its two neighbouring solids. In rev-vdW-DF2's tests of this slab with Cl, CO and an adatom, a finer k-mesh than the energies' moved an energy of adsorption by up to 0.03 eV (1.8%), a wider cell (where the site was the same) by 0.02 eV (1.3%), and more held layers by 0.03 eV (1.8%), where the percentages are of those energies' mean size.", "method": "Plane-wave PAW DFT. rev-vdW-DF2 made the structures and vibrations, from starts that learned potentials proposed, and r²SCAN+rVV10, optB88-vdW and RPBE are single points on those structures. optB88-vdW is close kin to rev-vdW-DF2, so their agreement shows little, and RPBE has no dispersion, so it binds large fragments too weakly. A star marks what is adsorbed. Each fragment is alone in its cell on a clean face, where a film that grows is crowded and rough. Energies are electronic, with no zero-point energy unless they say so. The slab is Co30Si60, with its lowest 54 atoms held, in a cell of 1.21 nm² by 25 Å, with a dipole correction. Its k-mesh is 2×2 shifted for structures and 3×3 shifted for energies, which are extrapolated from a Gaussian smearing of 0.2 eV. Each energy had a search for lower electronic states. rev-vdW-DF2's also tested for a magnet, and the other methods have spin only where it found one. Free molecules and solids were relaxed in rev-vdW-DF2 too, in cells and meshes of their own, and each method has one cutoff for them and the slab. Atoms count as bonded within 1.22 times the sum of their covalent radii plus 0.1 Å, and hollows of different stacking aren't told apart. Wavenumbers are with the slab held still, so by the reduced mass the stretch of a bond to one of its atoms is too low, by up to about half where that atom is much the lighter.", "search": "The learned potential PET-MAD relaxed 112 starts, which were made by docking it at random sites. It then tried 96 changes to the lowest. Another learned potential relaxed 144 more starts. DFT relaxed 5 of the proposed structures.", "known_errors": ["Against 9 binding energies of H, O and small molecules on Ru, Rh and Ir, derived from measurements, the mean absolute error was 0.33 eV (29% of the mean size) in rev-vdW-DF2, 0.49 (43%) in r²SCAN+rVV10, 0.33 (29%) in optB88-vdW and 0.29 (25%) in RPBE. In rev-vdW-DF2, all of them were too strong. RPBE's error is mostly that of NH₃ and two alkanes, which it binds too weakly or not at all. In rev-vdW-DF2, 7 differences between them of over 0.2 eV (0.61 on average) were 25% off, and 100% had the right sign. So rev-vdW-DF2 missed our pass mark (0.2 eV and 25%, with differences under 50% off and 85% right in sign). Trends between faces are barely tested. No measured case had a halogen, a precursor or a large ligand, or was on Mo or a compound.", "A random 75 early fragments were searched again, about three times as hard and from another seed. In rev-vdW-DF2 that found a state over 0.1 eV lower (3% of a mean formation energy) in 6 of them, by at most 0.8 eV. The larger ones among them had had about 50 to 65 starts on PET-MAD, where later ones have 112."], "first_starts_that_became_something_else_on_PET-MAD": {"cyclo[CH2CH2CH2CHCH]* + H*": 3}, "formation_energy_eV": {"reaction": "5 CH4(g) → cyclo[CH2CH2CH2CH2CH]* + 5.5 H2(g)", "rev-vdW-DF2": 3.28, "r²SCAN+rVV10": 3.7, "optB88-vdW": 3.21, "RPBE": 4.92, "range": "1.71 eV, 45% of their mean size (0.49 eV without RPBE)", "signs": "agree"}, "in_rev-vdW-DF2": {"bonded": "C to 1 Si", "bonds_to_the_slab_Å": {"C1–Si(s)": [1.95]}, "own_bonds_Å": {"C1–C3": 1.54, "C3–C6": 1.53, "C6–C9": 1.54, "C1–C12": 1.55, "C9–C12": 1.55}, "bader_charge_e": -0.6, "bader_charges_e": {"C1": -0.61, "C3": 0.03, "C6": 0.03, "C9": 0.03, "C12": 0.02}, "work_function_eV": {"clean": 5.09, "with_it": 4.59}, "largest_move_of_a_slab_atom_Å": 0.31, "poses_and_their_eV_above_it_on_the_structures_mesh": [["C to 1 Si", 0.0], ["C to 1 Si", 0.06], ["C to 1 Si; H to 1 Co", 0.21]], "structure_Å": "C1 0.00 0.00 1.92; H2 1.06 -0.31 1.89; C3 -0.21 1.32 2.67; H4 0.07 2.22 2.09; H5 0.40 1.32 3.59; C6 -1.70 1.28 3.02; H7 -2.29 1.60 2.12; H8 -1.99 1.99 3.82; C9 -2.01 -0.19 3.35; H10 -2.08 -0.35 4.44; H11 -2.97 -0.50 2.91; C12 -0.83 -1.00 2.76; H13 -0.19 -1.42 3.56; H14 -1.18 -1.88 2.18; Si(s) -0.61 0.04 0.07"}, "run_times": ["a search for a fragment's poses with the learned potential PET-MAD (104 atoms): 668 s on 16 vCPUs (AMD EPYC).", "relaxations with a learned potential, and not DFT (104 atoms): 19 s on one shared H100.", "rev-vdW-DF2 relaxation of a slab, 6 runs (90 to 104 atoms): 25 to 397 s each on 16 vCPUs (AMD EPYC, Intel Xeon).", "rev-vdW-DF2 single point on a slab, with a search for lower electronic states, 3 runs (90 to 104 atoms): 59 to 921 s each on 16 vCPUs (AMD EPYC, Intel Xeon).", "r²SCAN+rVV10 single point on a slab, with a search for lower electronic states, 2 runs (90 to 104 atoms): 132 to 176 s each on 16 vCPUs (AMD EPYC).", "optB88-vdW single point on a slab, with a search for lower electronic states, 2 runs (90 to 104 atoms): 67 to 154 s each on 16 vCPUs (AMD EPYC, Intel Xeon).", "RPBE single point on a slab, with a search for lower electronic states, 2 runs (90 to 104 atoms): 38 to 58 s each on 16 vCPUs (AMD EPYC, Intel Xeon).", "rev-vdW-DF2 force constants of an adsorbate by finite differences in the DFT code, 3 runs (104 atoms): 502 to 1,012 s each on 16 vCPUs (AMD EPYC, Intel Xeon)."]}